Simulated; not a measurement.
{"formula": "LuBiO3", "space_group": "C2/c", "property": "point defect", "of": {"defect": "F on O's site", "site": ["O", "8f", 0.1489, 0.0356, 0.8274]}, "method": {"name": "r²SCAN supercell at one k-point, searched from several starting structures in PBEsol, corrected for its size, and set against HSE06's band edges", "program": "VASP 6.6.1, with our DFT code for the band edges and the permittivity, and pydefect 0.10.1 for the correction"}, "notes": ["Only the nearest neighbours are listed, so longer bonds may be left out. In such a compound of Bi, HSE06's gap may be too wide as well as too narrow, and the levels' depths err with it. The edges' error also passes into the formation energies of charged states, and of those with a shallow or localised carrier.", "The remaining notes are on the crystal's structure and ground state.", "With spin–orbit coupling a gap in r²SCAN is usually too narrow, so it needn't be nearer the real one than the gap without."], "caution": "Some of these results are doubtful; see the notes after them.", "structure": {"cell": {"a": 10.25, "b": 6.096, "c": 10.459, "beta": 108.45}, "sites": [["Lu", "4c", 0.25, 0.25, 0], ["Lu", "4e", 0, 0.2497, 0.25], ["Bi", "8f", 0.1362, 0.1689, 0.6347], ["O", "8f", 0.0774, 0.1713, 0.0792], ["O", "8f", 0.1489, 0.0356, 0.8274], ["O", "8f", 0.1673, 0.4593, 0.368]], "relaxed_in": "r²SCAN", "starting_structure": "a calculated one from the Alexandria database"}, "values": {"host_band_gap_eV": 4.1, "stable_charges": [1], "further_charges_may_be_stable": true, "transition_levels": [], "formation_energy_with_fermi_level_at_valence_band_top_eV": {"+1": -2.14}, "formation_energy_with_fermi_level_in_mid_gap_eV": -0.09, "growth_for_these_energies": {"favours_the_defect": "most", "chemical_potentials_from_elements_at_0_K_eV": {"F": -3.87, "O": -2.14}, "in_equilibrium_with": ["the phases into which the crystal would decompose, in its place", "elemental Bi", "solid Bi₂O₃ from the Materials Project", "solid Lu₂O₃ from the Materials Project", "solid LuOF from the Materials Project"]}}, "ground_state": {"method": "r²SCAN", "program": "our DFT code", "energy_above_hull_meV_per_atom": 31, "magnetic_order": "none"}, "notes_on_the_results": {"notes": ["Charges from +1 to −1 were calculated, in a supercell of 60 atoms whose images lie 10.3 Å apart. There, at one mean-value k-point, away from Γ, VASP relaxed 14 defect structures with PBEsol, and then, with r²SCAN, the best at each charge that the defect held. A relaxation stops, often at its first step in the second functional, once it is predicted to gain under 4 meV more in the first or 8 meV in the second, and that gain is counted. One that runs out of steps may have up to 50 meV left. The size correction (after Kumagai and Oba) uses a static permittivity of 14 to 41 by axis. Of three sites it is on the one that is lowest at a charge of +1, by 0.08 and 0.17 eV in PBEsol. Its other charges were started only there, and on another site its levels may differ. Of the six sites that O has, only three were calculated.", "Aligned by the mean electrostatic potential, HSE06's valence-band top lies 0.59 eV below r²SCAN's, and its conduction-band bottom 0.20 eV above r²SCAN's, whose gap is 3.32 eV with the supercell's settings. These values leave out spin–orbit coupling, which narrows the ground state's gap by 0.31 eV. Unless it is said below, a deep level stays put while those edges move, so its depth changes by that edge's shift.", "At a charge of +1, it has 2 Lu at 2.25 to 2.34 Å and 1 Bi at 2.72 Å, where O had 1 Bi at 2.14 Å and 2 Lu at 2.20 to 2.29 Å. At a charge of −1, it has 2 Lu at 2.25 to 2.40 Å, where O had 1 Bi at 2.14 Å and 2 Lu at 2.20 to 2.29 Å (of which 1 Bi is now 2.83 Å away), and one O atom has moved 1.2 Å off its site.", "These energies put the crystal 31 meV per atom above its competing phases of other formulas, so it is taken as level with them, which narrows the chemical potentials' range or fixes them.", "The following capture's numbers are only for information, and aren't settled, since the energy of one of its two charges isn't. At a charge of 0 the defect can capture a hole from the valence-band top, which frees 3.45 eV. The atoms then move, by 6.6 amu^½ Å in mass-weighted distance, and give 1.65 eV to phonons, so the emission peaks at 1.80 eV. Of that relaxation, 0.32 eV is the correction for the cell's size, mostly for the ions' polarisation beyond it. The motion and its forces are only those within the cell. By the forces that set off that motion, the phonons' mean energy is 28 meV, and so the Huang–Rhys factor is 60. That makes the band 0.50 eV wide at half its height in the cold, and 0.72 eV at 300 K. The two states' parabolas cross 0.49 eV up, which is the classical barrier to capture without light. Any error in HSE06's gap passes into these energies. This capture is at the level (+1/0), 3.45 eV above the valence-band top and 0.65 eV below the conduction-band bottom. That isn't among the levels above, since the state at a charge of 0 misses being stable by 0.10 eV where it comes nearest. In that state the electron traps itself. 57% of its orbital is on one Bi, with 9% on one O nearby. The Bi's 5 bonds to O, of 2.17 to 2.61 Å, change by between −0.11 and +0.83 Å. The Bi moves 0.29 Å relative to those neighbours.", "At a charge of −1, but for the move of the conduction-band bottom to HSE06's, electrons are bound hardly more deeply than in the perfect crystal, if at all, and may lie on the host. So that charge isn't counted. Whether a charge more negative than +1 is stable isn't known, since that turns on an energy that this method can't give.", "These numbers aren't settled, and are only for information. With the Fermi level at the valence-band top, the formation energy came out at 1.31 eV at a charge of 0 and 4.56 eV at −1. Counted from the valence-band top, the runs put the level (+1/−1) at 3.35 eV.", "F₂ and O₂ are taken as no richer than at 1000 K and 1 bar, and all else is at 0 K. With the Fermi level less than 2.14 eV above the valence-band top its energy is below zero, so it would form until it had pushed the Fermi level back.", "The remaining notes are on the crystal's structure and ground state.", "The crystal's relaxation began in space group Cc with 20 atoms in the primitive cell, and ended within 0.03 Å of the higher symmetry of space group C2/c.", "Without spin–orbit coupling, a wide gap in r²SCAN of an oxide of Bi is typically within about 10% of the measured edge of absorption."], "on_the_method": {"known_error": "Twenty donors' levels were 0.15 eV from measured ones on average, but the seven deeper than 0.1 eV were 0.4 off and the worst 1.4; formation energies were 0.5 eV off for Schottky and Frenkel pairs, nearly all in halides, and a like calculation of neutral oxygen vacancies was 0.8 eV off."}}, "run_times": {"this_property": ["Our DFT code, r²SCAN single point (20 atoms, 32 k-points): 19 s on 4 vCPUs (Intel Xeon).", "Our DFT code, r²SCAN single point (20 atoms, 120 k-points): 14 s on 16 vCPUs (AMD EPYC).", "Our DFT code, HSE06 single point with band energies (20 atoms, 18 k-points, bands at 4 k-points): 99 s on 16 vCPUs (AMD EPYC).", "Our DFT code, r²SCAN single point with band energies (20 atoms, 64 k-points, bands at 4 k-points): 33 s on 4 vCPUs (Intel Xeon).", "Our DFT code, r²SCAN DFPT Γ-point phonons, permittivity and Born charges with their ground state (20 atoms, 32 k-points, further k-points of its own for the field's response): 71 s on 16 vCPUs (AMD EPYC).", "Our DFT code, r²SCAN DFPT Γ-point phonons with their ground state (20 atoms, 108 k-points): 2.6 min on 16 vCPUs (AMD EPYC).", "pydefect, finite-size charge corrections, 21 runs: 2 to 4 s each on 4 vCPUs, summing to 48 s.", "Its runs, timed or not, include those on the perfect crystal, and any on an element, but not those behind its hull of competing phases."]}}